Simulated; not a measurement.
{"series": "Core levels after adsorption of the compounds MF5 on α-cristobalite SiO₂(101) with 4.9 single silanols per nm²", "what_changes": "the central atom M", "about": "These values are gathered from the members' own records, and the series may have further members that aren't given here. A pair of members is compared in the methods that have both. The methods disagree on it if two put it in opposite orders, each by more than any stated margin, and it's otherwise too close to tell if one is within that margin. Signs are counted likewise. A percentage is null where the mean size is within the margin. Agreement between methods doesn't show that they're right.", "quantities": [{"quantity": "shift of the named atom's line from the free molecule's, in eV", "methods_and_checks": ["Plane-wave PAW DFT in VASP 6.6.1, as the difference of total energies with and without a core hole, corrected on a surface for the hole's periodic images. Each functional takes the same structure, which r²SCAN+rVV10 in our DFT code relaxed, mostly from a learned potential's proposal. Each element's binding energies are tied to one measured line, so the functionals' agreement on their size shows little, and it's their changes between members that test them. The runs have a frozen core, and on our test molecules r²SCAN's 2p shifts of Al, Si, P and S were on average 6 to 7% larger than all-electron PySCF's, by up to 0.6 eV, and some metals' were off by as large a share or more. A small shift whose initial- and final-state parts nearly cancel can be off by a larger one. A member with unlike atoms of an element gives the sort that its note names. Unless the quantity names an element, that atom can be of another element from one member to the next, as the one that binds comes first. Outside metals each face has its own zero, its vacuum level, so a change of binding energy between faces includes that of their potentials, and spectra wouldn't show it as it stands. Members can differ in their site and coverage, and their own records have the known errors."], "members": [{"member": "PF5", "note": "2p3/2 of P in PF5, bonded to 5 F, and to O of the surface; counted from free PF5's P bonded to 5 F; its sort is unchecked against measurements", "r²SCAN": -1.89, "HSE06": -1.87, "PBEsol": -1.91}, {"member": "NbF5", "note": "3d5/2 of Nb in NbF5, bonded to 5 F, and to O of the surface; counted from free NbF5's Nb bonded to 5 F; its own record has a doubt; its sort is unchecked against measurements. Its energy was slow to settle, probably as electrons drifted into a level that the hole pulls down, so every functional's value may include some or all of that transfer. Its values, but for PBEsol's, are from a second start, which stops sooner, with less transfer of electrons, and where a transfer is real the first may be the better.", "HSE06": -1.21, "PBEsol": -1.3}, {"member": "IF5", "note": "3d5/2 of I in IF5 (which has no bond to the surface), bonded to 5 F; counted from free IF5's I bonded to 5 F; its sort is unchecked against measurements", "r²SCAN": -1.09, "HSE06": -1.03, "PBEsol": -1.16}, {"member": "TaF5", "note": "4f7/2 of Ta in TaF5, bonded to 5 F, and to O of the surface; counted from free TaF5's Ta bonded to 5 F; its own record has a doubt; its sort is unchecked against measurements. Its energy was slow to settle, probably as electrons drifted into a level that the hole pulls down, so every functional's value may include some or all of that transfer.", "r²SCAN": -1.32, "HSE06": -1.3, "PBEsol": -1.39}]}, {"quantity": "F 1s binding energy from the clean face's vacuum level, in eV", "methods_and_checks": ["Plane-wave PAW DFT in VASP 6.6.1, as the difference of total energies with and without a core hole, corrected on a surface for the hole's periodic images. Each functional takes the same structure, which r²SCAN+rVV10 in our DFT code relaxed, mostly from a learned potential's proposal. Each element's binding energies are tied to one measured line, so the functionals' agreement on their size shows little, and it's their changes between members that test them. The runs have a frozen core, and on our test molecules r²SCAN's 2p shifts of Al, Si, P and S were on average 6 to 7% larger than all-electron PySCF's, by up to 0.6 eV, and some metals' were off by as large a share or more. A small shift whose initial- and final-state parts nearly cancel can be off by a larger one. A member with unlike atoms of an element gives the sort that its note names. Unless the quantity names an element, that atom can be of another element from one member to the next, as the one that binds comes first. Outside metals each face has its own zero, its vacuum level, so a change of binding energy between faces includes that of their potentials, and spectra wouldn't show it as it stands. Members can differ in their site and coverage, and their own records have the known errors."], "members": [{"member": "PF5", "note": "1s of F in PF5, bonded to P; its sort is unchecked against measurements", "r²SCAN": 693.08, "HSE06": 693.06, "PBEsol": 692.98}, {"member": "NbF5", "note": "1s of F in NbF5, bonded to Nb; the mean of 4 at 691.48 and 1 at 692.23 in r²SCAN; its sort is unchecked against measurements", "r²SCAN": 691.63, "HSE06": 691.64, "PBEsol": 691.57}, {"member": "IF5", "note": "1s of F in IF5 (which has no bond to the surface), bonded to I; the mean of 4 at 691.65 and 1 at 692.70 in r²SCAN; its own record has a doubt; its sort is unchecked against measurements. At least one line's energy was slow to settle, probably as electrons drifted into a level that the hole pulls down, so every functional's value may include some or all of that transfer.", "HSE06": 691.85, "PBEsol": 691.74}, {"member": "TaF5", "note": "1s of F in TaF5, bonded to Ta; the mean of 4 at 691.60 and 1 at 692.31 in r²SCAN; its sort is unchecked against measurements", "r²SCAN": 691.74, "HSE06": 691.74, "PBEsol": 691.68}]}, {"quantity": "shift from the substrate's own line, of a surface atom that the species has changed, in eV", "methods_and_checks": ["Plane-wave PAW DFT in VASP 6.6.1, as the difference of total energies with and without a core hole, corrected on a surface for the hole's periodic images. Each functional takes the same structure, which r²SCAN+rVV10 in our DFT code relaxed, mostly from a learned potential's proposal. Each element's binding energies are tied to one measured line, so the functionals' agreement on their size shows little, and it's their changes between members that test them. The runs have a frozen core, and on our test molecules r²SCAN's 2p shifts of Al, Si, P and S were on average 6 to 7% larger than all-electron PySCF's, by up to 0.6 eV, and some metals' were off by as large a share or more. A small shift whose initial- and final-state parts nearly cancel can be off by a larger one. A member with unlike atoms of an element gives the sort that its note names. Unless the quantity names an element, that atom can be of another element from one member to the next, as the one that binds comes first. Outside metals each face has its own zero, its vacuum level, so a change of binding energy between faces includes that of their potentials, and spectra wouldn't show it as it stands. Members can differ in their site and coverage, and their own records have the known errors."], "members": [{"member": "PF5", "note": "1s of surface O bonded to H and Si, and to P of the species; its sort is unchecked against measurements", "r²SCAN": 1.89, "HSE06": 1.93, "PBEsol": 1.81}, {"member": "NbF5", "note": "1s of surface O bonded to H and Si, and to Nb of the species; its sort is unchecked against measurements", "r²SCAN": 1.66, "HSE06": 1.74, "PBEsol": 1.58}, {"member": "TaF5", "note": "1s of surface O bonded to H and Si, and to Ta of the species; its sort is unchecked against measurements", "r²SCAN": 1.8, "HSE06": 1.87, "PBEsol": 1.71}], "agreement": {"margin": 0.1, "all methods": {"on_each_member's_sign": {"agree": 3, "disagree": 0}, "on_each_pair's_order": {"agree": 2, "disagree": 0, "too_close_to_tell": 1}}, "HSE06 against r²SCAN": {"on_each_member's_sign": {"agree": 3, "disagree": 0}, "on_each_pair's_order": {"agree": 2, "disagree": 0, "too_close_to_tell": 1}, "mean_difference": 0.0633, "mean_absolute_difference_as_percent_of_the_mean_size": 3.6, "mean_absolute_difference_in_changes_between_members_as_percent_of_their_mean_size": 17.4}, "PBEsol against r²SCAN": {"on_each_member's_sign": {"agree": 3, "disagree": 0}, "on_each_pair's_order": {"agree": 2, "disagree": 0, "too_close_to_tell": 1}, "mean_difference": -0.0833, "mean_absolute_difference_as_percent_of_the_mean_size": 4.7, "mean_absolute_difference_in_changes_between_members_as_percent_of_their_mean_size": 4.3}}}]}